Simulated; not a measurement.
{"formula": "C10H12F6NO2P", "space_group": "P-1", "property": "electric field gradients and quadrupole couplings", "method": {"name": "r²SCAN+rVV10", "program": "dft", "known_error": "In our tests on 74 crystals, 83 quadrupole couplings of various elements lay typically 10% from the measured ones, and within 25% four times in five, though small ones can be far off."}, "notes": ["The gradients are for atoms at rest. Vzz is the tensor's principal value of largest size. A coupling is the size of eQVzz/h, for the isotope's tabulated quadrupole moment Q (Stone, IAEA, INDC(NDS)-0833, 2021). A site's number counts its element's sites in the structure's order.", "Our tests had no ²H, and no ¹⁴N in a molecule. Where water or a CH₃, NH₃ or NH₄ group turns, a measured coupling is an average, and can be far smaller.", "The remaining notes are on the crystal's structure and ground state.", "In a crystal of molecules, the gap in r²SCAN+rVV10 was typically 35 to 45% narrower than by G₀W₀ in our tests."], "values": {"sites": {"C1": {"Vzz_1e21_V_per_m2": 3.0, "asymmetry": 0.31}, "C2": {"Vzz_1e21_V_per_m2": -2.32, "asymmetry": 0.4}, "C3": {"Vzz_1e21_V_per_m2": 2.3, "asymmetry": 0.24}, "C4": {"Vzz_1e21_V_per_m2": -2.88, "asymmetry": 0.01}, "C5": {"Vzz_1e21_V_per_m2": 2.72, "asymmetry": 0.49}, "C6": {"Vzz_1e21_V_per_m2": 4.31, "asymmetry": 0.17}, "C7": {"Vzz_1e21_V_per_m2": -3.69, "asymmetry": 0.76}, "C8": {"Vzz_1e21_V_per_m2": 3.49, "asymmetry": 0.16}, "C9": {"Vzz_1e21_V_per_m2": 2.46, "asymmetry": 0.43}, "C10": {"Vzz_1e21_V_per_m2": 4.33, "asymmetry": 0.07}, "H1": {"Vzz_1e21_V_per_m2": 2.82, "asymmetry": 0.06, "isotope": "2H", "quadrupole_coupling_size_MHz": 0.195, "highest_NQR_line_MHz": 0.149}, "H2": {"Vzz_1e21_V_per_m2": 2.89, "asymmetry": 0.08, "isotope": "2H", "quadrupole_coupling_size_MHz": 0.199, "highest_NQR_line_MHz": 0.154}, "H3": {"Vzz_1e21_V_per_m2": 4.08, "asymmetry": 0.13, "isotope": "2H", "quadrupole_coupling_size_MHz": 0.282, "highest_NQR_line_MHz": 0.22}, "H4": {"Vzz_1e21_V_per_m2": 2.59, "asymmetry": 0.2, "isotope": "2H", "quadrupole_coupling_size_MHz": 0.179, "highest_NQR_line_MHz": 0.143}, "H5": {"Vzz_1e21_V_per_m2": 2.75, "asymmetry": 0.04, "isotope": "2H", "quadrupole_coupling_size_MHz": 0.19, "highest_NQR_line_MHz": 0.144}, "H6": {"Vzz_1e21_V_per_m2": 2.74, "asymmetry": 0.1, "isotope": "2H", "quadrupole_coupling_size_MHz": 0.189, "highest_NQR_line_MHz": 0.147}, "H7": {"Vzz_1e21_V_per_m2": 4.05, "asymmetry": 0.14, "isotope": "2H", "quadrupole_coupling_size_MHz": 0.28, "highest_NQR_line_MHz": 0.22}, "H8": {"Vzz_1e21_V_per_m2": 2.89, "asymmetry": 0.05, "isotope": "2H", "quadrupole_coupling_size_MHz": 0.2, "highest_NQR_line_MHz": 0.152}, "H9": {"Vzz_1e21_V_per_m2": 2.8, "asymmetry": 0.09, "isotope": "2H", "quadrupole_coupling_size_MHz": 0.194, "highest_NQR_line_MHz": 0.15}, "H10": {"Vzz_1e21_V_per_m2": 2.82, "asymmetry": 0.09, "isotope": "2H", "quadrupole_coupling_size_MHz": 0.195, "highest_NQR_line_MHz": 0.15}, "H11": {"Vzz_1e21_V_per_m2": 2.79, "asymmetry": 0.08, "isotope": "2H", "quadrupole_coupling_size_MHz": 0.193, "highest_NQR_line_MHz": 0.149}, "H12": {"Vzz_1e21_V_per_m2": 2.79, "asymmetry": 0.11, "isotope": "2H", "quadrupole_coupling_size_MHz": 0.193, "highest_NQR_line_MHz": 0.15}, "P": {"Vzz_1e21_V_per_m2": -0.95, "asymmetry": 0.07}, "O1": {"Vzz_1e21_V_per_m2": 15.2, "asymmetry": 0.48, "isotope": "17O", "quadrupole_coupling_size_MHz": 9.42, "highest_NQR_line_MHz": 2.71}, "O2": {"Vzz_1e21_V_per_m2": -15.5, "asymmetry": 0.69, "isotope": "17O", "quadrupole_coupling_size_MHz": 9.61, "highest_NQR_line_MHz": 2.67}, "N": {"Vzz_1e21_V_per_m2": -2.97, "asymmetry": 0.4, "Vzz_axis": "at 86° to its shortest bond (to C)", "isotope": "14N", "quadrupole_coupling_size_MHz": 1.47, "highest_NQR_line_MHz": 1.25}, "F1": {"Vzz_1e21_V_per_m2": 19.0, "asymmetry": 0.07}, "F2": {"Vzz_1e21_V_per_m2": 19.0, "asymmetry": 0.03}, "F3": {"Vzz_1e21_V_per_m2": 19.3, "asymmetry": 0.03}, "F4": {"Vzz_1e21_V_per_m2": 19.4, "asymmetry": 0.01}, "F5": {"Vzz_1e21_V_per_m2": 19.1, "asymmetry": 0.05}, "F6": {"Vzz_1e21_V_per_m2": 19.2, "asymmetry": 0.03}}}, "structure": {"cell": {"a": 6.616, "b": 8.881, "c": 10.527, "alpha": 103.72, "beta": 101.61, "gamma": 93.69}, "sites": [["C", "2i", 0.0059, 0.1049, 0.3621], ["C", "2i", 0.0544, 0.8967, 0.1276], ["C", "2i", 0.0792, 0.3388, 0.0478], ["C", "2i", 0.0698, 0.7897, 0.0063], ["C", "2i", 0.1141, 0.1329, 0.8119], ["C", "2i", 0.1333, 0.0264, 0.6932], ["C", "2i", 0.17, 0.1278, 0.302], ["C", "2i", 0.2411, 0.3679, 0.9866], ["C", "2i", 0.2596, 0.2667, 0.8701], ["C", "2i", 0.385, 0.0621, 0.145], ["H", "2i", -0.0045, 0.1897, 0.4522], ["H", "2i", 0.0688, 0.4189, 0.1408], ["H", "2i", 0.1484, 0.4869, 0.7159], ["H", "2i", 0.2212, 0.7233, 0.8679], ["H", "2i", 0.2598, 0.0508, 0.6467], ["H", "2i", 0.2873, 0.2271, 0.3443], ["H", "2i", 0.2987, 0.5933, 0.6721], ["H", "2i", 0.3515, 0.471, 0.0339], ["H", "2i", 0.3449, 0.0855, 0.047], ["H", "2i", 0.383, 0.2873, 0.8205], ["H", "2i", 0.4724, 0.9623, 0.1387], ["H", "2i", 0.4751, 0.1637, 0.2178], ["P", "2i", 0.3408, 0.683, 0.3905], ["O", "2i", 0.2234, 0.8146, 0.9452], ["O", "2i", 0.2511, 0.5778, 0.7497], ["N", "2i", 0.1954, 0.028, 0.1915], ["F", "2i", 0.0877, 0.6627, 0.3702], ["F", "2i", 0.3144, 0.6624, 0.2315], ["F", "2i", 0.3392, 0.8685, 0.413], ["F", "2i", 0.3376, 0.4975, 0.3698], ["F", "2i", 0.3624, 0.7055, 0.5514], ["F", "2i", 0.4099, 0.297, 0.5873]], "relaxed_in": "r²SCAN+rVV10", "starting_structure": "a measured one from the Crystallography Open Database"}, "ground_state": {"method": "r²SCAN+rVV10", "program": "dft", "energy_above_hull_meV_per_atom": 132, "magnetic_order": "none"}, "notes_on_the_results": {"notes": ["By Löwdin's projections, N's p orbital along the axis of Vzz holds 1.38 electrons, and the two across it 1.20 each on average. These counts move charge from anions to cations, so they compare only between sites with like neighbours, and to about 0.03 electron. In our tests an imbalance of under 0.2 electron followed the gradient poorly.", "The remaining notes are on the crystal's structure and ground state.", "Its volume ends 6% smaller than in the measured structure from which it began. The calculation leaves out thermal and zero-point expansion."]}, "run_times": {"this_property": ["r²SCAN+rVV10 single point with electric field gradients (64 atoms, 72 k-points): 29 s on 16 vCPUs (AMD EPYC).", "r²SCAN+rVV10 single point (64 atoms, 72 k-points): 46 s on 16 vCPUs (AMD EPYC).", "Together these used 20 vCPU-minutes."]}}